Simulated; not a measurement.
{"film": "amorphous In–Ga–Zn oxide (In:Ga:Zn = 4:2:3)", "defect": "two H in an oxygen vacancy", "method": "Plane-wave PAW DFT in VASP 6.6.1, with the potentials In_d, Ga_d_GW, Zn, O and H, at 450 eV, in a periodic amorphous cell of about 72 metal atoms, made self-consistent at the one k-point (¼, ¼, ¼). Each run begins with a rough one in PBEsol, which in a charged cell gives a BRMIX warning, as it starts from neutral atoms. Every run is a single point at a structure that r²SCAN relaxed in our DFT code, in a cell that a learned potential had quenched. A defect's structure is a minimum from a search about one site. It needn't be the lowest there, nor its charge the stable one. The cell has one defect for about 100 O, and a uniform background cancels any charge. Its O are matched to the perfect film's by the least movement, which also names any vacant site, and a distance from the defect is from the nearest of that site and its H. r²SCAN and LAK are meta-GGAs, and HSE06 is a screened hybrid. A quadrupole coupling, as NMR sees it, is C_Q = eQV_zz/h, where V_zz is the largest principal value in size of the electric field gradient at the nucleus, with the atoms at rest and no spin. η is that tensor's asymmetry, from 0 to 1, and near 1 the sign of C_Q means little. Q is 2.85783 for ²H, −25.58 for ¹⁷O, 772 for ¹¹⁵In, 107 for ⁷¹Ga and 122 for ⁶⁷Zn, in mb (Pyykkö, Mol. Phys. 116, 1328, 2018), the last good to 8%. The cores are frozen, so their polarisation is left out. The atoms described are any H, any hydroxyl's O, the nearest metal to any H on metal and, where electrons are trapped, the nearby metal or pair of metals whose spheres gain most s electrons in r²SCAN. Beside an H, those must also match the metals that hold the electrons in our DFT code. If that leaves no O or no metal, the most changed one is added, which is that within 4 Å whose 1s level the defect moves most, up or down. In, Ga and Zn count as bonded to O within 2.65, 2.35 and 2.5 Å, and to H within 2.45, 2.2 and 2.25, and H to O within 1.3.", "film's_making": "The film is modelled by 6 cubic, periodic and stoichiometric cells of 168 atoms, with no surface and no hydrogen of their own. A learned potential cooled each from a melt, at 10 K/ps from 1,900 to 700 K, at no pressure. 2 more of this film's cells were dropped for beginning to crystallise. r²SCAN relaxed the cells to zero pressure, though a cube keeps a shear stress of about 1 GPa, and aged them: it put a vacancy (neutral, and +2) or a proton at each O, or a hydride beside each metal atom, relaxed, undid that and relaxed again, and kept any form that was over 0.04 eV lower with no O–O or metal–metal bond. A wider search can still find lower ones. A sputtered or ALD film isn't made so, and its structure may differ.", "known_errors": "Against PySCF's r²SCAN with all electrons in 11 small molecules, the gradients at In, Ga and Zn were on average 10 to 12% too small with the usual potentials, and 2 to 4% with semicore ones, which free the next s and p shells. With either they were about 4% too small at O, and 3% too large at H. In four cells of amorphous InGaZnO₄, semicore potentials raised In's by 10%, Ga's by 9% and Zn's by 4%. No value here is corrected for that. In five defects' cells with the usual potentials, a cutoff of 600 eV or four k-points moved an element's in r²SCAN by under 1% on average. No larger cell was tried, and no second code has repeated a film.", "lab_check": "Against seven measured couplings of Zn, Ga and O in crystalline oxides and hydroxides, r²SCAN's median miss was 20%, which misses our bar of 15%, LAK's 20% and HSE06's 18%. r²SCAN's were 20 to 26% too small at three Ga, 43% at the one Zn, and up to 17% too large at three O. With semicore potentials, which we tried afterwards, its median miss was 18%. We found none at In or H, or in a film.", "series": "Quadrupole couplings: pairs of H in oxygen vacancies in amorphous In–Ga–Zn oxide (In:Ga:Zn = 4:2:3)", "cell": {"name": "cell 2, site 113", "atoms_with_no_defect": "In32 Ga16 Zn24 O96", "side_Å": 12.93, "film's_density_g/cm³": 6.04}, "charge": "0", "hydrogen_is": "two H on metals", "metals_about_the_vacant_site_in_the_perfect_film": "In3", "atoms_within_4_Å_of_the_defect_or_described_below,_by_their_numbers_in_this_cell,_xyz_in_Å": "the vacant site: 0.46 -0.20 -0.97; H 167: 0.00 0.00 0.00; H 168: 1.10 0.40 -1.88; In 15: 0.44 -1.42 0.96; In 3: 0.88 -0.94 -3.03; In 14: 0.23 1.75 -0.58; In 16: 3.00 1.69 -2.37; O 112: 0.83 2.81 -2.48; O 141: -1.90 -1.43 0.79; O 94: 1.69 -2.32 -1.49; O 158: 2.57 0.17 -3.99; O 109: 2.30 2.20 -0.44; O 87: 2.52 -0.90 0.92; O 120: 3.83 -0.32 -1.82; O 136: -1.00 -1.87 -2.77; O 95: -0.64 2.57 1.09; O 88: -1.51 1.71 -1.85; O 159: -0.77 0.43 -4.12; Ga 36: -0.55 2.22 -3.55; Ga 44: 3.16 -1.54 -0.67; Zn 57: -2.06 -2.03 -1.07; O 110: 0.01 -1.11 2.94; Ga 37: -3.10 -0.30 1.54; O 153: 0.30 -3.52 0.58; O 121: -3.40 1.35 0.74; O 103: 1.62 -2.30 -4.47; O 134: 0.73 2.28 -5.25; Zn 60: 4.23 -0.94 -3.77; Ga 41: 1.24 -4.07 -0.98; Ga 46: -2.36 -0.53 -3.73; In 23: -3.49 1.21 -1.52", "nuclei": [{"nucleus": "²H of atom 167", "is": "an H on metal", "neighbours_(and_how_many_O_each_metal_has)": "In at 1.77 Å (4 O), In at 1.86 Å (4 O); nearest O at 2.50 and 2.83 Å; H at 2.21 Å", "C_Q_MHz": {"r²SCAN": 0.093, "LAK": 0.097, "HSE06": 0.095}, "η": {"r²SCAN": 0.07, "LAK": 0.07, "HSE06": 0.08}}, {"nucleus": "²H of atom 168", "is": "an H on metal", "neighbours_(and_how_many_O_each_metal_has)": "In at 1.78 Å (5 O), In at 2.07 Å (4 O), In at 2.35 Å (6 O); nearest O at 2.50 and 2.58 Å; H at 2.21 Å", "C_Q_MHz": {"r²SCAN": 0.065, "LAK": 0.067, "HSE06": 0.066}, "η": {"r²SCAN": 0.24, "LAK": 0.24, "HSE06": 0.25}}, {"nucleus": "¹⁷O of atom 158", "is": "the most changed O within 4 Å", "neighbours_(and_how_many_O_each_metal_has)": "Zn at 2.00 Å (5 O), In at 2.10 Å (5 O), In at 2.23 Å (5 O), In at 2.26 Å (6 O)", "from_the_defect_Å": 2.58, "in_the_perfect_film": "Zn at 2.11 Å (5 O), In at 2.15 Å (6 O), In at 2.18 Å (5 O), In at 2.21 Å (6 O)", "moved_from_there_Å": 0.3, "in_the_perfect_film_in_r²SCAN": {"C_Q_MHz": -3.31, "η": 0.5}, "C_Q_MHz": {"r²SCAN": -1.6, "LAK": -1.55, "HSE06": -1.69}, "η": {"r²SCAN": 0.89, "LAK": 0.94, "HSE06": 0.8}}, {"nucleus": "¹¹⁵In of atom 15", "is": "the nearest metal to an H on metal", "neighbours": "O at 2.05, 2.13, 2.14 and 2.34 Å; H at 1.77 Å; nearest metal Ga at 3.16 Å", "from_the_defect_Å": 1.77, "in_the_perfect_film": "O at 2.07, 2.10, 2.14, 2.18 and 2.23 Å; nearest metal Ga at 3.13 Å", "moved_from_there_Å": 0.19, "in_the_perfect_film_in_r²SCAN": {"C_Q_MHz": -162, "η": 0.98}, "C_Q_MHz": {"r²SCAN": -148, "LAK": -147, "HSE06": -149}, "η": {"r²SCAN": 0.46, "LAK": 0.44, "HSE06": 0.46}}, {"nucleus": "¹¹⁵In of atom 3", "is": "the nearest metal to an H on metal", "neighbours": "O at 2.12, 2.12, 2.22, 2.23 and 2.41 Å; H at 1.78 Å; nearest metal Ga at 3.33 Å", "from_the_defect_Å": 1.78, "in_the_perfect_film": "O at 2.09, 2.11, 2.15, 2.17, 2.21 and 2.45 Å; nearest metal Ga at 3.29 Å", "moved_from_there_Å": 0.16, "in_the_perfect_film_in_r²SCAN": {"C_Q_MHz": 203, "η": 0.71}, "C_Q_MHz": {"r²SCAN": 278, "LAK": 277, "HSE06": 289}, "η": {"r²SCAN": 0.86, "LAK": 0.85, "HSE06": 0.84}}], "other_atoms_within_4_Å": {"columns": "the atom (and its neighbours), its distance from the defect in Å, C_Q in MHz in the perfect film in r²SCAN, the same here in r²SCAN, LAK and HSE06, and η here in r²SCAN", "rows": ["In 14 (4 O and 2 H, was 5 O) 1.86 -158 127 126 143 0.97", "In 16 (6 O and 1 H, was 6 O) 2.35 -251 -256 -252 -271 0.39", "O 112 (In3Ga) 2.50 2.78 -2.90 -2.76 -3.02 0.77", "O 141 (InGaZn) 2.50 4.76 5.03 4.75 5.17 0.80", "O 94 (InGa2) 2.51 4.72 4.16 3.85 4.37 0.54", "O 109 (In3) 2.60 5.34 5.39 4.93 5.71 0.39", "O 87 (In2Ga) 2.83 6.28 5.87 5.47 6.12 0.25", "O 120 (In2GaZn) 2.83 -2.57 -2.82 -2.70 -2.93 0.80", "O 136 (InGaZn2) 2.86 2.27 2.38 2.21 2.45 0.13", "O 95 (InZn2) 2.86 3.92 4.40 4.05 4.61 0.48", "O 88 (In2Ga) 2.88 4.20 4.53 4.20 4.80 0.78", "O 159 (InGa2Zn) 2.92 -1.79 2.02 1.90 2.09 0.80", "Ga 36 (5 O) 2.98 13.4 14.1 14.5 14.5 0.35", "Ga 44 (4 O) 3.03 6.6 8.1 8.2 8.3 0.67", "Zn 57 (4 O) 3.08 25.2 24.2 24.7 24.8 0.35", "O 110 (In3) 3.14 6.24 6.10 5.60 6.40 0.24", "Ga 37 (4 O) 3.48 21.2 19.8 19.8 20.7 0.77", "O 153 (InGa2) 3.58 5.40 5.27 5.05 5.42 0.27", "O 121 (In2GaZn) 3.73 -2.45 -2.82 -2.68 -2.89 0.85", "O 103 (InGa2) 3.78 5.01 5.11 4.75 5.34 0.34", "O 134 (InGaZn2) 3.88 3.93 3.86 3.68 3.99 0.60", "Zn 60 (5 O) 3.89 -9.5 -14.3 -14.6 -14.7 0.16", "Ga 41 (4 O) 3.95 18.4 21.9 21.7 22.5 0.34", "Ga 46 (5 O) 3.96 14.5 12.0 12.1 12.4 0.69", "In 23 (6 O, was 5 O) 4.00 -293 -284 -284 -298 0.67"]}, "run_times": ["r²SCAN ground state, with core levels and field gradients, in VASP, 2 runs (168 to 169 atoms): 508 to 521 s each on 16 vCPUs (Intel Xeon).", "LAK ground state, with core levels and field gradients, in VASP (169 atoms): 950 s on 16 vCPUs (AMD EPYC).", "HSE06 ground state, with core levels and field gradients, in VASP (169 atoms): 2,681 s on 16 vCPUs (AMD EPYC)."]}